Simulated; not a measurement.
{"formula": "LaPt3Cu2", "space_group": "P6/mmm", "property": "orbital make-up of the electronic states", "method": {"name": "r²SCAN, with Löwdin's projections of the states", "program": "our DFT code", "known_error": "In our tests on 61 crystals, our DFT code and VASP agreed within 0.05 eV on a centre and 1 point on a share nine times in ten, but another choice of orbitals often changes a share by 10 to 60% of itself, and typically moves a centre by 0.1 eV, or by 0.3 for an early metal's d and 0.7 for a metal's p."}, "notes": ["Our DFT code projects the states on free atoms' orbitals, made orthogonal by Löwdin's method, and our own script averages over energy, so counts and shares are approximate.", "A shell's centre is the mean energy of the middle 80% of its filled states, over all its element's atoms, and its marks are the means around their 10% and 90% points. Its count includes its share of the bonds, so a formally empty shell has one too.", "Energies are from the Fermi level, and states are counted down to −12 eV, or −17 for La 5d. A shell may have gaps between its marks, so its centre is a mean and needn't be a level. Weight in a distant band can pull a mark far out, and the centre too.", "Densities of states are of both spins, and are converged to about 5%, except beside narrow peaks and in dips. Those at the Fermi level are averaged over about 0.1 eV, so beside a steep edge they take in its tail.", "The rest of the states lies in shells that aren't named, such as most elements' outer s, or in no orbital, as between the atoms. Most metals' empty p shells aren't projected on, so their neighbours' counts and shares take in part of that weight.", "The d shell of La is wide enough to take in part of the neighbours' states, so its weight in the filled states and at the Fermi level can be too high.", "The f shell of La is empty in the free atom, so its count is mixed in from other states, and its weight in the filled states and at the Fermi level depends much on the projection.", "These states are calculated without spin–orbit coupling, which would split Pt 5d."], "structure": {"cell": {"a": 5.431, "c": 4.071}, "sites": [["La", "1a", 0, 0, 0], ["Pt", "3g", 0.5, 0, 0.5], ["Cu", "2c", "1/3", "2/3", 0]], "relaxed_in": "r²SCAN", "starting_structure": "a calculated one from the Open Quantum Materials Database"}, "values": {"filled_shells": {"La 5d": {"electrons_per_atom": 2.0, "centre_eV": -3.46, "lower_mark_eV": -6.0, "upper_mark_eV": -0.9}, "La 4f": {"electrons_per_atom": 0.2, "centre_eV": -2.43, "lower_mark_eV": -4.9, "upper_mark_eV": -0.7}, "Pt 5d": {"electrons_per_atom": 9.1, "centre_eV": -3.38, "lower_mark_eV": -5.5, "upper_mark_eV": -1.2}, "Cu 3d": {"electrons_per_atom": 9.7, "centre_eV": -2.89, "lower_mark_eV": -4.6, "upper_mark_eV": -1.6}}, "states_at_the_fermi_level_per_eV_per_atom": 0.43, "mean_states_per_eV_per_atom_in_ranges_from_the_fermi_level": {"−1.5 to 0 eV": 0.71, "−0.3 to 0 eV": 0.41, "0 to 0.3 eV": 0.49, "0 to 1.5 eV": 0.43}, "shares_at_the_fermi_level_percent": {"Pt 5d": 37, "La 5d": 19, "Cu 3d": 8, "La 4f": 2, "the rest": 34}, "states_at_the_fermi_level_per_eV_per_atom_of_its_element": {"La 5d": 0.5, "La 4f": 0.052, "Pt 5d": 0.32, "Cu 3d": 0.099}}, "ground_state": {"method": "r²SCAN", "program": "our DFT code", "energy_above_hull_meV_per_atom": 0, "magnetic_order": "none"}, "notes_on_the_results": {"notes": ["Within 1.5 eV of the Fermi level the density of states, per eV and atom and averaged over about 0.1 eV, is highest (1.16) at the lower end of that range. Within 1.5 eV of the Fermi level it is lowest (0.28) at +0.60 eV."]}, "run_times": {"this_property": ["Our DFT code, r²SCAN single point with density of states (6 atoms, 576 k-points, 3,136-point k-mesh for the density of states): 37 s on 4 vCPUs (AMD EPYC)."]}}